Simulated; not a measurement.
{"property": "XPS core-level shifts at a defect", "host": "β-Si₃N₄", "formula": "Si3N4", "space_group": "P6_3/m", "defect": "P on a site of Si next to a vacancy of N", "symbol": "P_Si–v_N(0)", "charge": 0, "series": ["Core-level shifts of P in β-Si₃N₄", "Core-level shifts of the host's atoms around a guest on a site of Si next to a vacancy of N in β-Si₃N₄"], "method": "Every value is calculated by DFT, and not measured, in the plane-wave PAW program VASP 6.6.1. The cell has 168 sites, on a lattice from r²SCAN in our DFT code, with one mean-value k-point, a cutoff of 410 eV and the PAW files N, P_GW and Si_GW. The start is the lowest state of this charge in an earlier search of many sites, shapes and spins, in r²SCAN and HSE06. Its relaxation is in the meta-GGA r²SCAN, as a closed shell. That state's bonds, charges and core levels are used to choose at most three atoms, within 5.5 Å of the defect. On that structure, r²SCAN, the screened hybrid HSE06 and the GGA PBEsol give each one's binding energy as the difference of two total energies (ΔSCF), without and with a whole core hole. Its electron leaves the cell, the valence electrons relax, and the atoms and the other core electrons are held. The hole has no spin, and there is no spin–orbit coupling. Such an energy holds a constant of the PAW file, so only its shift is given, from a reference in the same supercell. Our own code aligns each cell with the perfect one by its far atoms' core levels, and takes out the potential of a charged defect's images, as Kumagai and Oba's point charges (Phys. Rev. B 89, 195205) in the crystal's calculated static permittivity. Bader charges are from critic2, with the smooth valence density summed in the whole density's basins, so they can differ from all-electron ones. The warm-ups start from neutral atoms' density, which in a charged cell draws a harmless warning from VASP's mixer (BRMIX).", "definitions": "A positive shift is to a higher binding energy. It's that between two peaks of one sample, with one Fermi level, in the limit of few defects. A defect that moves the Fermi level also moves all the peaks together, which isn't counted. A charged defect's own potential is counted, with no screening by free carriers or by a nearby defect of the other sign. The initial-state part is from the Kohn–Sham core level in the ground state, and the screening part is the rest, which is negative where the electrons screen the hole better than at the reference. The final state is the one that an SCF with a closed shell reached, and there are no satellites, widths or intensities. Few atoms lie beside a dilute defect, so a shift doesn't show that its peak could be seen. A small v is a vacancy.", "lab_check": "This method missed its lab check, whose mark was a mean miss of 25%. On 36 shifts of a host's atom with one or two known bonds changed, r²SCAN's mean miss was 0.63 eV, or 56% of the measured shifts' mean size (59% in HSE06 and 52% in PBEsol). Of the 34 that were measured at 0.3 eV or more, it gave 33 the right sign and 1 almost no shift, but it gave the smaller shift of Si–H in silicon the wrong sign. All are lines of O, C, Si, Ge or As, so no metal's line was checked, and none was measured at a lone defect in a bulk crystal. They are of the same bond at a surface, at an interface or in a film, where its strain, screening and charge differ. Our shift was too large in 13 of the 14 where our defect was charged (mostly O–H), and too small in 15 of the 22 where it was neutral. On 6 shifts between two forms of a guest, mostly in heavily doped or implanted samples, r²SCAN's mean miss was 2.55 eV (89%), with every sign right. Most of that miss is from two shifts in SiO₂ between forms of opposite charge, which it made about 2.5 times too large.", "known_error": "In our tests in r²SCAN, a cell about twice as large moved 35 shifts at 16 charged defects by a mean 0.02 eV (1.5% of their mean size) and at most 0.08, and 12 shifts at 6 neutral ones by a mean 0.04 eV (6%) and at most 0.15, at a deep defect in silicon. A cutoff of 600 eV with harder PAW files for the light elements moved 20 shifts by a mean 0.01 eV (0.7%). Like atoms' core levels in the perfect cells differ by up to 0.04 eV, and mostly by under 0.01, so a shift of under 0.1 eV means little. Searching 61 defects again, with three times the random moves, found a lower state at 7 of their 183 stable charges (4%).", "notes": ["Any electrons in the empty site are counted in its neighbours' Bader charges, and can be shared out unevenly among like atoms, so only their sum is reliable.", "In our tests on a few gas molecules, the frozen core of this PAW file for P made P 2p shifts about 8% larger than all-electron ΔSCF's in PySCF.", "In our tests on a few gas molecules, the frozen core of this PAW file for Si made Si 2p shifts about 10% larger than all-electron ΔSCF's in PySCF with bonds to F or Cl, and about 20% with bonds to O."], "lines": [{"line": "P 2p", "atom": "P1", "which": "the defect's own P", "neighbours_in_r²SCAN": "3 N at 1.71 to 1.72 Å", "Bader_charge_in_r²SCAN_e": 2.09, "against": "the line of P_Si(+1) in the same crystal", "shift_eV": {"r²SCAN": -2.91, "HSE06": -2.92, "PBEsol": -2.68}, "agreement_between_methods": "The three methods agree on the sign. They span 0.24 eV, or 8% of their mean size.", "parts_in_r²SCAN_eV": {"initial_state": -2.72, "screening": -0.19}, "alignment_and_images_included_in_r²SCAN_eV": -0.46, "reference_sites_in_r²SCAN": [{"neighbours": "4 N at 1.65 to 1.66 Å", "Bader_charge_e": 3.45}]}, {"line": "N 1s", "atom": "N6", "which": "the N whose bonds the defect changes most, or one of several such, which is on or near a site of its own, 1.7 Å from the nearest part of the defect", "neighbours_in_r²SCAN": "1 P at 1.72 Å and 2 Si at 1.74 to 1.76 Å", "Bader_charge_in_r²SCAN_e": -2.23, "against": "the line of N on the same kind of site in the perfect crystal", "shift_eV": {"r²SCAN": 0.34, "HSE06": 0.34, "PBEsol": 0.32}, "shift_from_the_mean_line_of_all_its_sites_eV": {"r²SCAN": 0.44, "HSE06": 0.44, "PBEsol": 0.41}, "agreement_between_methods": "The three methods agree on the sign. They span 0.02 eV, or 6% of their mean size.", "parts_in_r²SCAN_eV": {"initial_state": 0.57, "screening": -0.23}, "alignment_and_images_included_in_r²SCAN_eV": -0.04, "reference_sites_in_r²SCAN": [{"is_this_atom's": true, "share": 0.75, "neighbours": "3 Si at 1.73 to 1.74 Å", "Bader_charge_e": -2.31, "shift_from_the_mean_eV": 0.1}, {"share": 0.25, "neighbours": "3 Si at 1.73 Å", "Bader_charge_e": -2.31, "shift_from_the_mean_eV": -0.3}]}, {"line": "Si 2p", "atom": "Si3", "which": "the Si whose bonds the defect changes most, or one of several such, which is on or near a site of its own, 1.6 Å from the nearest part of the defect", "neighbours_in_r²SCAN": "3 N at 1.75 to 1.80 Å", "Bader_charge_in_r²SCAN_e": 2.23, "against": "the line of Si in the perfect crystal", "shift_eV": {"r²SCAN": -0.67, "HSE06": -0.6, "PBEsol": -0.59}, "agreement_between_methods": "The three methods agree on the sign. They span 0.08 eV, or 13% of their mean size.", "parts_in_r²SCAN_eV": {"initial_state": -0.14, "screening": -0.53}, "alignment_and_images_included_in_r²SCAN_eV": -0.04, "reference_sites_in_r²SCAN": [{"neighbours": "4 N at 1.73 to 1.74 Å", "Bader_charge_e": 3.08}]}], "structure_in_r²SCAN": {"shape": "One P lies on a 4-fold site of Si, with 3 N at 1.71 to 1.72 Å. A 3-fold site of N is empty, 1.77 Å from the P. Of the host's other atoms, these have drawn together: Si–Si from 3.05 to 2.53 Å. The empty site of N is of kind 1 of 2, which has 3 Si at 1.73 to 1.74 Å in the perfect crystal.", "largest_force_eV_per_Å": 0.03, "triplet_above_the_closed_shell_at_this_structure_and_k_point_eV": 2.64, "nearest_and_most_shifted_atoms": {"columns": "atom, x, y and z (Å from the defect's middle), Bader charge (e), and initial-state shift (eV; N 1s, P 2p and Si 2p) from its own site in the perfect crystal, or for one of the defect's own atoms from its reference", "rows": ["P1 -0.403 -0.265 -0.745 +2.09 -2.72", "Si2 1.647 1.178 0.948 +2.32 -0.01", "Si3 -0.167 -0.098 2.157 +2.23 -0.14", "N4 0.332 0.211 -2.213 -2.24 +0.37", "N5 -0.643 -1.957 -0.835 -2.24 +0.47", "N6 -1.979 0.419 -0.770 -2.23 +0.57", "N7 1.598 2.132 -0.589 -2.28 +0.30", "N8 -1.853 0.526 2.146 -2.29 +0.19", "N9 -0.528 -1.849 2.117 -2.28 +0.21", "N10 3.124 0.229 0.771 -2.30 +0.05", "N11 1.825 2.288 2.288 -2.31 -0.27", "Si12 -0.445 -0.265 -3.675 +3.09 -0.10", "Si13 1.737 1.248 -2.097 +3.07 +0.18", "Si14 0.755 -2.998 -0.726 +3.08 +0.12", "Si15 -2.233 -2.633 -0.742 +3.09 +0.02", "N16 0.443 0.296 3.748 -2.32 -0.41", "Si17 1.832 1.316 3.723 +3.09 -0.25", "Si18 -0.394 -0.232 5.135 +3.09 -0.27"]}, "references": {"P_Si(+1)": "One P lies on a 4-fold site of Si, with 4 N at 1.65 to 1.66 Å."}, "primitive_cell_Å": ["0.0000 0.0000 -2.9061", "3.8027 -6.5865 0.0000", "-7.6055 0.0000 0.0000"], "supercell_matrix": [[0, 2, 1], [0, 1, -1], [-4, -1, 0]], "nearest_image_Å": 13.2}, "run_times": ["r²SCAN relaxation in VASP, with core levels and a triplet's single point, 2 runs (167 to 168 atoms): 691 to 785 s each on 16 vCPUs (AMD EPYC).", "r²SCAN relaxation of the perfect cell in VASP, with core levels and Bader charges (168 atoms): 447 s on 16 vCPUs (AMD EPYC).", "r²SCAN single point in VASP, and its Bader charges in critic2, 3 runs (167 to 168 atoms): 211 to 268 s each on 16 vCPUs (AMD EPYC).", "r²SCAN single points without a core hole and with each, in VASP, from a semilocal warm-up, 4 runs (167 to 168 atoms): 357 to 1,328 s each on 16 vCPUs (AMD EPYC, Intel Xeon).", "HSE06 single point without a core hole, in VASP, from a semilocal warm-up, 3 runs (167 to 168 atoms): 534 to 707 s each on 16 vCPUs (Intel Xeon).", "HSE06 single point with a core hole, in VASP, from a semilocal warm-up, 7 runs (167 to 168 atoms): 698 to 1,121 s each on 16 vCPUs (AMD EPYC, Intel Xeon).", "PBEsol single points without a core hole and with each, in VASP, from a semilocal warm-up, 4 runs (167 to 168 atoms): 148 to 543 s each on 16 vCPUs (AMD EPYC, Intel Xeon).", "PBEsol single point without a core hole, in VASP, from a semilocal warm-up (168 atoms): 168 s on 16 vCPUs (AMD EPYC)."]}